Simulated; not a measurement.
{"formula": "Sr2Rh5B4", "space_group": "Fmmm", "property": "orbital make-up of the electronic states", "method": {"name": "r²SCAN, with Löwdin's projections of the states", "program": "our DFT code", "known_error": "In our tests on 61 crystals, our DFT code and VASP agreed within 0.05 eV on a centre and 1 point on a share nine times in ten, but another choice of orbitals often changes a share by 10 to 60% of itself, and typically moves a centre by 0.1 eV, or by 0.3 for an early metal's d and 0.7 for a metal's p."}, "notes": ["Our DFT code projects the states on free atoms' orbitals, made orthogonal by Löwdin's method, and our own script averages over energy, so counts and shares are approximate.", "A shell's centre is the mean energy of the middle 80% of its filled states, over all its element's atoms, and its marks are the means around their 10% and 90% points. Its count includes its share of the bonds, so a formally empty shell has one too.", "Energies are from the Fermi level, and states are counted down to −12 eV, or −17 for B 2p. A shell may have gaps between its marks, so its centre is a mean and needn't be a level. Weight in a distant band can pull a mark far out, and the centre too.", "Densities of states are of both spins, and are converged to about 5%, except beside narrow peaks and in dips. Those at the Fermi level are averaged over about 0.1 eV, so beside a steep edge they take in its tail.", "The rest of the states lies in shells that aren't named, such as most elements' outer s, or in no orbital, as between the atoms. Most metals' empty p shells aren't projected on, so their neighbours' counts and shares take in part of that weight.", "The empty d shell of Sr is projected on for the shares, and not for the counts.", "The d shell of Sr is wide enough to take in part of the neighbours' states, so its weight at the Fermi level can be too high."], "structure": {"cell": {"a": 5.539, "b": 10.062, "c": 11.258}, "sites": [["Sr", "8i", 0, 0, 0.3562], ["Rh", "4a", 0, 0, 0], ["Rh", "8e", 0.25, 0.25, 0], ["Rh", "8f", 0.25, 0.25, 0.25], ["B", "16m", 0, 0.1649, 0.1282]], "relaxed_in": "r²SCAN", "starting_structure": "a calculated one from the Materials Project"}, "values": {"filled_shells": {"Rh 4d": {"electrons_per_atom": 8.3, "centre_eV": -3.03, "lower_mark_eV": -5.8, "upper_mark_eV": -1.2}, "B 2p": {"electrons_per_atom": 2.4, "centre_eV": -3.68, "lower_mark_eV": -5.8, "upper_mark_eV": -0.7}}, "states_at_the_fermi_level_per_eV_per_atom": 0.41, "mean_states_per_eV_per_atom_in_ranges_from_the_fermi_level": {"−1.5 to 0 eV": 0.6, "−0.3 to 0 eV": 0.41, "0 to 0.3 eV": 0.24, "0 to 1.5 eV": 0.23}, "shares_at_the_fermi_level_percent": {"Rh 4d": 41, "B 2p": 38, "Sr 4d": 9, "the rest": 11}, "states_at_the_fermi_level_per_eV_per_atom_of_its_element": {"Sr 4d": 0.21, "Rh 4d": 0.37, "B 2p": 0.43}}, "ground_state": {"method": "r²SCAN", "program": "our DFT code", "energy_above_hull_meV_per_atom": 1, "magnetic_order": "none"}, "notes_on_the_results": {"notes": ["Within 1.5 eV of the Fermi level the density of states, per eV and atom and averaged over about 0.1 eV, is highest (1.25) at −1.35 eV. Within 1.5 eV of the Fermi level it is lowest (0.078) at +0.40 eV."]}, "run_times": {"this_property": ["Our DFT code, r²SCAN single point with density of states, 2 runs (11 atoms, 8×8×8 k-mesh, 15×15×15 k-mesh for the density of states): 35 to 45 s each on 16 vCPUs (Intel Xeon).", "Of these, the runs added for the analysis of the shells used 12 vCPU-minutes.", "Of these, the runs added for the analysis of the Fermi level used 9.3 vCPU-minutes."]}}